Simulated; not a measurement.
{"material": "amorphous Mg₀.₉Hf₀.₁O₀.₉₄N₀.₁ on GaN", "family": "amorphous insulators on GaN and silicon carbide", "design": {"channel": "GaN", "host": "Mg", "guest": "Hf", "share": 0.1, "nitrogen": 0.1}, "what": "one cell of amorphous Mg₀.₉Hf₀.₁O₀.₉₄N₀.₁", "formula": "Hf6Mg56N6O59", "method": "Quenched from the melt with the learned potential PET-MAD, which also gave the vibrations, and relaxed with its cell in r²SCAN (our DFT code). The gap with vibrations is from one snapshot, so its difference from the gap at rest is noisy. A gap is at Γ. It passes over one filled level for every 20 anions, and up to as many empty ones that are spread over fewer than ten atoms. The optical permittivity is from r²SCAN in VASP.", "check_against_measurements": {"summary": "Barriers for holes were compared with 18 photoemission values from three groups, mostly of simple oxides on GaN. A change of insulator within one group's values was 0.63 eV off, against 1.03 eV for predicting no change, but among the metal oxides alone it was hardly better than predicting no change. Barriers for electrons failed the same check (1.6 eV off, no better than no change), and oxynitrides, the interface's own dipole and the other properties are unchecked.", "properties": {"barrier for holes": {"bar": "missed, with an error in a change of 0.63 eV, where 0.5 was allowed and predicting no change gives 1.03", "least_change_taken_as_resolved": "0.65 eV"}}, "failed": {"barrier for electrons": "an error in a change of 1.63 eV, against a bar of 0.50 and 1.60 for predicting no change"}}, "known_limit": "Against 12 measured cases on GaN and SiC, ten of this method's conduction edges were within about 0.8 eV, as often high as low. MgO's was about 3 eV too low, and that of an oxide of Al and Ti 1.5 eV too high. So a change in the barrier for electrons between insulators was no better than predicting none.", "caveats": ["By our own rule, a cell is partly crystallised if its cations' strongest Bragg peak is over half a perfect crystal's. Glassy ones have 0.15 to 0.4 of it, and some lie between.", "The hybrid's gaps of these glasses can miss those of real films by about 2 eV either way. Silica's is 9.9 eV against a measured 8.9 (Afanas'ev and Stesmans, 2000), and MgO's barriers on GaN are 2.3 eV for holes and 0.1 for electrons, against a measured 1.2 and 2.8 (Supardan and colleagues, 2019)."], "quench_ps": 14.1, "partly_crystallised": false, "density_g_cm3": 4.059, "optical_permittivity_zz": 3.354, "gap_ev": {"r2scan": 3.174, "hse06": 3.995, "dielectric_dependent_pbe0": 5.155, "dielectric_dependent_pbe0_with_vibrations": 5.089}, "cations": {"Hf": {"anions_around": 5.833, "median_bond_angstrom": 2.101}, "Mg": {"anions_around": 5.018, "median_bond_angstrom": 2.066}}, "largest_force_left_ev_angstrom": 0.039, "structure_from_learned_potential": {"lattice_angstrom": [[11.413, 0.0, 0.0], [0.0, 11.413, 0.0], [0.0, 0.0, 11.413]], "sites_fractional": [["Mg", 0.9739, 0.4599, 0.2443], ["Mg", 0.2337, 0.9098, 0.3154], ["Mg", 0.1935, 0.9163, 0.0755], ["O", 0.3414, 0.8029, 0.9037], ["O", 0.0791, 0.8838, 0.2095], ["O", 0.5751, 0.778, 0.6966], ["Hf", 0.8283, 0.1597, 0.9238], ["O", 0.7221, 0.2608, 0.2426], ["N", 0.9964, 0.4353, 0.6167], ["O", 0.183, 0.6008, 0.5711], ["Mg", 0.7766, 0.0969, 0.2028], ["Mg", 0.9948, 0.2756, 0.7021], ["O", 0.8267, 0.32, 0.0171], ["N", 0.0733, 0.9398, 0.4873], ["Mg", 0.5657, 0.1988, 0.2994], ["Mg", 0.7832, 0.6365, 0.418], ["Mg", 0.0604, 0.6166, 0.9734], ["O", 0.4473, 0.5953, 0.0551], ["Mg", 0.0859, 0.7035, 0.2029], ["O", 0.0721, 0.7092, 0.3822], ["Mg", 0.4406, 0.8649, 0.0315], ["Mg", 0.174, 0.3299, 0.3102], ["O", 0.4412, 0.5535, 0.8128], ["Mg", 0.2673, 0.1479, 0.4337], ["O", 0.115, 0.2246, 0.8175], ["O", 0.8553, 0.4696, 0.3753], ["O", 0.2881, 0.8552, 0.6468], ["Mg", 0.8161, 0.6702, 0.1329], ["Mg", 0.4446, 0.8655, 0.7727], ["O", 0.3057, 0.3777, 0.2109], ["O", 0.5915, 0.3705, 0.9196], ["Mg", 0.3964, 0.4167, 0.3537], ["O", 0.1283, 0.1631, 0.3347], ["Mg", 0.4319, 0.4248, 0.1066], ["O", 0.4947, 0.2517, 0.1323], ["Mg", 0.1849, 0.3745, 0.8543], ["O", 0.8514, 0.2911, 0.8012], ["N", 0.4176, 0.1648, 0.8738], ["O", 0.4963, 0.9926, 0.6501], ["O", 0.6901, 0.1067, 0.7972], ["O", 0.9234, 0.1824, 0.5638], ["Mg", 0.9054, 0.828, 0.5756], ["Mg", 0.6844, 0.3551, 0.7614], ["O", 0.5502, 0.3509, 0.3895], ["Mg", 0.1582, 0.0065, 0.6363], ["Mg", 0.4898, 0.6523, 0.4405], ["Mg", 0.7815, 0.6635, 0.8569], ["Mg", 0.6931, 0.4239, 0.3082], ["O", 0.0631, 0.3342, 0.1775], ["Hf", 0.6622, 0.3121, 0.0782], ["Hf", 0.1787, 0.8184, 0.8224], ["Mg", 0.5797, 0.5471, 0.9211], ["O", 0.6083, 0.4584, 0.1572], ["O", 0.4404, 0.0324, 0.0838], ["Mg", 0.5772, 0.4172, 0.5449], ["Mg", 0.6879, 0.8271, 0.2713], ["O", 0.6907, 0.5417, 0.7739], ["O", 0.1914, 0.0975, 0.0559], ["Hf", 0.3541, 0.1812, 0.0395], ["O", 0.8851, 0.6556, 0.564], ["O", 0.8089, 0.8472, 0.137], ["Mg", 0.8732, 0.3436, 0.5087], ["Mg", 0.3155, 0.5559, 0.688], ["O", 0.9654, 0.6012, 0.1393], ["O", 0.1132, 0.4766, 0.3734], ["O", 0.5426, 0.8255, 0.4314], ["Mg", 0.3623, 0.2921, 0.6012], ["Mg", 0.0465, 0.6011, 0.7147], ["O", 0.7869, 0.8331, 0.8601], ["Mg", 0.2324, 0.6067, 0.3975], ["Mg", 0.1829, 0.4315, 0.0929], ["N", 0.0461, 0.8008, 0.695], ["O", 0.6386, 0.0295, 0.3001], ["O", 0.3876, 0.5881, 0.3178], ["Mg", 0.6695, 0.916, 0.7634], ["Mg", 0.0001, 0.5592, 0.4729], ["O", 0.0791, 0.4464, 0.9571], ["Mg", 0.9204, 0.4196, 0.9116], ["O", 0.9279, 0.0533, 0.8146], ["Mg", 0.6854, 0.8332, 0.0077], ["Mg", 0.5872, 0.6332, 0.1477], ["O", 0.5612, 0.8162, 0.15], ["Mg", 0.1637, 0.4182, 0.5541], ["Mg", 0.9425, 0.8786, 0.8276], ["Mg", 0.5297, 0.1391, 0.7266], ["O", 0.1927, 0.6297, 0.8213], ["Mg", 0.5572, 0.6102, 0.6824], ["O", 0.6954, 0.6522, 0.0063], ["Mg", 0.8264, 0.0923, 0.6762], ["Hf", 0.1507, 0.7851, 0.5397], ["O", 0.1881, 0.9983, 0.8056], ["Mg", 0.6638, 0.7923, 0.5502], ["N", 0.0666, 0.8433, 0.9596], ["Mg", 0.8222, 0.5215, 0.6552], ["O", 0.6964, 0.1259, 0.0401], ["O", 0.3172, 0.3655, 0.9758], ["O", 0.2704, 0.1366, 0.6076], ["O", 0.2724, 0.3886, 0.7079], ["Mg", 0.3304, 0.6252, 0.9316], ["Mg", 0.3448, 0.6737, 0.1743], ["O", 0.2858, 0.3255, 0.4543], ["Mg", 0.0048, 0.1009, 0.4337], ["O", 0.5177, 0.3041, 0.6769], ["O", 0.4394, 0.5359, 0.5649], ["O", 0.7348, 0.3825, 0.5957], ["O", 0.9282, 0.5843, 0.8445], ["Mg", 0.4781, 0.9557, 0.2419], ["O", 0.8867, 0.042, 0.3255], ["O", 0.2013, 0.6179, 0.0968], ["O", 0.7082, 0.6489, 0.266], ["Hf", 0.4133, 0.9154, 0.5102], ["O", 0.6455, 0.6168, 0.5178], ["O", 0.9432, 0.0898, 0.0524], ["Mg", 0.0639, 0.1644, 0.1673], ["Mg", 0.7548, 0.9942, 0.4293], ["Mg", 0.079, 0.0828, 0.912], ["O", 0.8044, 0.8239, 0.4118], ["N", 0.3728, 0.0217, 0.3767], ["Mg", 0.9547, 0.9147, 0.0858], ["Mg", 0.4343, 0.3597, 0.8341], ["O", 0.3186, 0.8454, 0.1697], ["Mg", 0.558, 0.0706, 0.9554], ["Mg", 0.2675, 0.1464, 0.7792], ["O", 0.2968, 0.7849, 0.4301], ["Mg", 0.9674, 0.8808, 0.3437], ["O", 0.7681, 0.9422, 0.6066], ["O", 0.5608, 0.9087, 0.9063]]}, "structure_after_r2scan": {"lattice_angstrom": [[11.645, 0.168, 0.022], [0.168, 10.776, -0.039], [0.022, -0.039, 11.284]], "sites_fractional": [["Mg", 0.9678, 0.4708, 0.2362], ["Mg", 0.2231, 0.9161, 0.3019], ["Mg", 0.1988, 0.8873, 0.062], ["O", 0.3238, 0.8148, 0.9126], ["O", 0.0756, 0.8809, 0.2069], ["O", 0.6251, 0.7589, 0.7009], ["Hf", 0.8217, 0.1574, 0.9344], ["O", 0.7228, 0.2631, 0.2559], ["N", 0.0049, 0.4093, 0.6144], ["O", 0.1671, 0.5938, 0.5636], ["Mg", 0.7803, 0.0834, 0.2124], ["Mg", 0.9996, 0.2598, 0.7236], ["O", 0.7976, 0.3278, 0.0086], ["N", 0.1912, 0.9616, 0.4783], ["Mg", 0.5451, 0.1568, 0.3346], ["Mg", 0.7824, 0.6259, 0.4408], ["Mg", 0.0561, 0.6487, 0.983], ["O", 0.4493, 0.6331, 0.0545], ["Mg", 0.0983, 0.6861, 0.2476], ["O", 0.0072, 0.7523, 0.4175], ["Mg", 0.4436, 0.8452, 0.0316], ["Mg", 0.1636, 0.3395, 0.2984], ["O", 0.4476, 0.6098, 0.8004], ["Mg", 0.2677, 0.149, 0.4364], ["O", 0.1243, 0.2499, 0.8355], ["O", 0.8718, 0.458, 0.3801], ["O", 0.3082, 0.7962, 0.6456], ["Mg", 0.81, 0.6774, 0.1354], ["Mg", 0.4609, 0.8036, 0.7783], ["O", 0.2899, 0.339, 0.1741], ["O", 0.5612, 0.3891, 0.9483], ["Mg", 0.4039, 0.3601, 0.3086], ["O", 0.1379, 0.1621, 0.3226], ["Mg", 0.4281, 0.4518, 0.0954], ["O", 0.4879, 0.2504, 0.1666], ["Mg", 0.18, 0.4239, 0.8446], ["O", 0.8423, 0.3036, 0.7894], ["N", 0.4117, 0.1818, 0.879], ["O", 0.5038, 0.9816, 0.6373], ["O", 0.6769, 0.1242, 0.8111], ["O", 0.9851, 0.1405, 0.576], ["Mg", 0.8938, 0.8109, 0.5641], ["Mg", 0.668, 0.3449, 0.8088], ["O", 0.5083, 0.3003, 0.4318], ["Mg", 0.1299, 0.0463, 0.63], ["Mg", 0.5083, 0.6084, 0.42], ["Mg", 0.7618, 0.6834, 0.8338], ["Mg", 0.7085, 0.4443, 0.315], ["O", 0.0507, 0.3362, 0.1672], ["Hf", 0.6446, 0.3047, 0.104], ["Hf", 0.1837, 0.8291, 0.803], ["Mg", 0.5721, 0.5709, 0.9185], ["O", 0.6003, 0.4645, 0.1766], ["O", 0.4408, 0.0342, 0.0803], ["Mg", 0.6328, 0.338, 0.5348], ["Mg", 0.6768, 0.8369, 0.2946], ["O", 0.6898, 0.5205, 0.7716], ["O", 0.1935, 0.0899, 0.0547], ["Hf", 0.3455, 0.1829, 0.053], ["O", 0.8795, 0.6318, 0.5851], ["O", 0.8153, 0.8637, 0.1612], ["Mg", 0.9062, 0.3057, 0.4947], ["Mg", 0.3098, 0.5945, 0.6793], ["O", 0.9639, 0.6276, 0.1449], ["O", 0.1083, 0.516, 0.3303], ["O", 0.5161, 0.7961, 0.4444], ["Mg", 0.4044, 0.3667, 0.5667], ["Mg", 0.0365, 0.6166, 0.7058], ["O", 0.7963, 0.8628, 0.8817], ["Mg", 0.2649, 0.552, 0.4158], ["Mg", 0.1717, 0.4414, 0.0837], ["N", 0.0445, 0.8235, 0.6706], ["O", 0.6564, 0.0203, 0.3244], ["O", 0.4048, 0.5447, 0.2931], ["Mg", 0.6767, 0.9265, 0.7728], ["Mg", 0.0087, 0.5439, 0.4778], ["O", 0.0638, 0.4695, 0.9582], ["Mg", 0.9091, 0.4365, 0.9257], ["O", 0.9352, 0.0793, 0.8127], ["Mg", 0.6885, 0.858, 0.0227], ["Mg", 0.5879, 0.6432, 0.1521], ["O", 0.571, 0.8285, 0.1587], ["Mg", 0.1762, 0.3615, 0.5876], ["Mg", 0.9431, 0.8933, 0.8122], ["Mg", 0.5191, 0.1438, 0.7235], ["O", 0.1843, 0.6285, 0.8131], ["Mg", 0.5674, 0.584, 0.6614], ["O", 0.6964, 0.6636, 0.0045], ["Mg", 0.8223, 0.1251, 0.674], ["Hf", 0.1494, 0.7837, 0.5197], ["O", 0.1943, 0.0133, 0.7851], ["Mg", 0.6442, 0.8503, 0.5524], ["N", 0.0663, 0.8509, 0.9412], ["Mg", 0.8485, 0.4902, 0.691], ["O", 0.6917, 0.1066, 0.0494], ["O", 0.312, 0.4349, 0.9616], ["O", 0.2437, 0.1838, 0.6044], ["O", 0.2956, 0.4034, 0.71], ["Mg", 0.3162, 0.6252, 0.9415], ["Mg", 0.3312, 0.68, 0.2015], ["O", 0.2751, 0.3588, 0.4355], ["Mg", 0.0394, 0.069, 0.4205], ["O", 0.5398, 0.3221, 0.6846], ["O", 0.4213, 0.5509, 0.5527], ["O", 0.7608, 0.2206, 0.5347], ["O", 0.9113, 0.594, 0.8296], ["Mg", 0.462, 0.9496, 0.234], ["O", 0.8978, 0.0413, 0.3407], ["O", 0.2007, 0.6363, 0.0972], ["O", 0.7128, 0.6435, 0.2749], ["Hf", 0.396, 0.9192, 0.5114], ["O", 0.6511, 0.5165, 0.4855], ["O", 0.9367, 0.0917, 0.0586], ["Mg", 0.0646, 0.1588, 0.1626], ["Mg", 0.769, 0.0497, 0.4543], ["Mg", 0.0889, 0.0877, 0.9106], ["O", 0.7764, 0.8177, 0.4338], ["N", 0.4028, 0.0414, 0.3776], ["Mg", 0.9595, 0.907, 0.0756], ["Mg", 0.4225, 0.3735, 0.8351], ["O", 0.327, 0.8576, 0.1716], ["Mg", 0.5489, 0.0724, 0.9515], ["Mg", 0.2689, 0.1761, 0.7739], ["O", 0.2417, 0.7309, 0.3591], ["Mg", 0.9196, 0.8623, 0.3098], ["O", 0.7723, 0.9596, 0.6209], ["O", 0.5581, 0.8965, 0.9034]]}, "run_times": ["r²SCAN and HSE06 on the channel's crystal in our DFT code (4 atoms): 11 s on 16 vCPUs (Intel Xeon).", "melt, quench and vibrations of the glass with PET-MAD, 6 runs (127 atoms): 2,554 to 3,021 s each on 4 vCPUs (AMD EPYC).", "r²SCAN relaxation of the glass in our DFT code, 6 runs (127 atoms): 106 to 870 s each on 16 vCPUs (AMD EPYC).", "levels of the glass in our DFT code, once with HSE06 and twice with dielectric-dependent PBE0, 6 runs (127 atoms): 362 to 662 s each on 16 vCPUs (AMD EPYC).", "melt and quench of the insulator on the channel with PET-MAD, 10 runs (314 atoms): 1,157 to 3,369 s each on 16 vCPUs (AMD EPYC, Intel Xeon).", "r²SCAN relaxation of the stack in our DFT code, 10 runs (404 atoms): 398 to 918 s each on 16 vCPUs (AMD EPYC, Intel Xeon)."]}